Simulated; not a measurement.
{"formula": "SrTiN2", "space_group": "P4/nmm", "property": "lattice thermal conductivity", "of": {"temperature_K": 300}, "method": {"name": "the phonons' Boltzmann equation with three-phonon, four-phonon and isotope scattering, and wave-like tunnelling between branches, on forces from r²SCAN", "program": "The DFT code, phono3py 4.13 and FourPhonon 1.3, with our own scripts for the force constants", "known_error": "In our test of r²SCAN near 300 K on 44 crystals that are bonded in three dimensions, it lay typically 13% above single crystals' measured values and 50% above polycrystals', and one in ten was off by a factor of 2."}, "notes": ["The crystal is taken as perfectly ordered, and any mixing of its elements on one kind of site, as in a solid solution, would usually lower the conductivity, and greatly if their masses differ widely.", "The conductivity is a mean over directions, for the perfect lattice as it is at 0 K, whether or not that survives to this temperature.", "The force constants were fitted to the forces in 90 randomly displaced supercells, with Born charges found by perturbation theory with r²SCAN.", "The strongest bonds set the cubic forces' share, which says little of a loosely held atom.", "The carriers' medians are weighted by the heat that each mode carries, and that of the free path needn't be the product of the other two. These medians follow whichever modes still carry the heat, so more scattering can raise them.", "Branches are counted from the lowest at each wavevector.", "The phonons' mesh has 1,183 wavevectors, and a listed mode's share of the heat is that of all its equivalent wavevectors together. The modes nearest Γ also stand for the longer waves that the mesh misses, so their shares, and those of the lowest frequencies, depend on the mesh.", "Tunnelling between branches is in the conductivity, and is left out of the shares of the heat and of the medians.", "The grains' walls are taken to scatter every phonon. The values by axis within one grain have the bulk crystal's tunnelling.", "Wavevectors q are in the reciprocal axes of the conventional cell.", "The remaining notes are on the crystal's structure and ground state.", "The gap in r²SCAN is typically 20 to 30% too narrow, by our tests."], "structure": {"origin_choice": 2, "cell": {"a": 3.879, "c": 7.706}, "sites": [["Sr", "2c", 0.25, 0.25, 0.3382], ["Ti", "2c", 0.25, 0.25, 0.9133], ["N", "2a", 0.75, 0.25, 0], ["N", "2c", 0.25, 0.25, 0.6765]], "relaxed_in": "r²SCAN", "starting_structure": "a calculated one from the Materials Project"}, "values": {"conductivity_W_per_m_K": 11, "conductivity_by_axis_W_per_m_K": {"a": 11, "b": 11, "c": 9.6}, "isotopically_pure_conductivity_W_per_m_K": 11, "conductivity_in_100_nm_grains_W_per_m_K": 7.3, "conductivity_by_axis_within_one_100_nm_grain_W_per_m_K": {"a": 8.0, "b": 8.0, "c": 5.8}, "frequency_below_which_heat_is_carried_in_100_nm_grains_cm-1": {"50%": 112, "90%": 479}, "percent_of_heat_by_the_lowest_three_branches_in_100_nm_grains": 50, "lattice_thermal_diffusivity_mm2_per_s": 4.8, "isochoric_heat_capacity_MJ_per_m3_K": 2.21, "heat_carriers": {"median_free_path_nm": 28, "median_speed_km_per_s": 3.3, "median_lifetime_ps": 9.8, "percent_of_heat_capacity_that_carries_half_the_heat": 2.3}, "frequency_below_which_heat_is_carried_cm-1": {"50%": 86, "90%": 422}, "percent_of_heat_by_frequency_cm-1": {"0 to 100": 59, "100 to 200": 19, "200 to 300": 4, "300 to 400": 7, "400 to 500": 5, "500 to 600": 4, "over 600": 2}, "percent_of_heat_by_branch": {"1": 30, "2": 17, "3": 17, "4": 3, "5": 5, "6": 2, "7 to 24": 26}, "modes_that_carry_the_most_heat": [{"branch": 1, "at": "q = (1/13, 0, 0)", "equivalent_wavevectors": 4, "frequency_cm-1": 24, "speed_km_per_s": 3.6, "lifetime_ps": 160, "percent_of_heat": 4.3}, {"branch": 3, "at": "q = (1/13, 0, 1/7)", "equivalent_wavevectors": 8, "frequency_cm-1": 57, "speed_km_per_s": 6.0, "lifetime_ps": 26, "percent_of_heat": 3.4}, {"branch": 3, "at": "q = (1/13, 0, 0)", "equivalent_wavevectors": 4, "frequency_cm-1": 42, "speed_km_per_s": 6.0, "lifetime_ps": 42, "percent_of_heat": 3.4}, {"branch": 1, "at": "q = (0, 0, 1/7)", "equivalent_wavevectors": 2, "frequency_cm-1": 22, "speed_km_per_s": 3.5, "lifetime_ps": 170, "percent_of_heat": 2.0}, {"branch": 2, "at": "q = (0, 0, 1/7)", "equivalent_wavevectors": 2, "frequency_cm-1": 22, "speed_km_per_s": 3.5, "lifetime_ps": 170, "percent_of_heat": 2.0}, {"branch": 2, "at": "q = (1/13, 1/13, 0)", "equivalent_wavevectors": 4, "frequency_cm-1": 33, "speed_km_per_s": 3.5, "lifetime_ps": 76, "percent_of_heat": 1.7}, {"branch": 1, "at": "q = (1/13, 1/13, 1/7)", "equivalent_wavevectors": 8, "frequency_cm-1": 30, "speed_km_per_s": 3.0, "lifetime_ps": 54, "percent_of_heat": 1.6}, {"branch": 2, "at": "q = (1/13, 0, 1/7)", "equivalent_wavevectors": 8, "frequency_cm-1": 40, "speed_km_per_s": 4.3, "lifetime_ps": 24, "percent_of_heat": 1.6}], "heat_capacity_weighted_anharmonic_linewidth_percent_of_frequency": 1.5, "cubic_forces_at_classical_thermal_displacements_percent_of_harmonic": 13, "four_phonon_percent_of_heat_carrying_phonons_scattering": 7, "tunnelling_percent_of_conductivity": 2}, "ground_state": {"method": "r²SCAN", "program": "dft", "energy_above_hull_meV_per_atom": 0, "magnetic_order": "none"}, "notes_on_the_results": {"notes": ["The conductivity would be 8% higher without four-phonon scattering, and 2% lower in the relaxation-time approximation.", "Our own correction for the longest sound waves, which phono3py's mesh samples poorly, gives 10% of the conductivity.", "By the fitted force constants, the lowest optical mode at Γ is 113 cm⁻¹, moving the atoms mostly perpendicular to c, with 96% of its kinetic energy on Sr; and the lowest mode of the waves that double the cell, at Z, is 70 cm⁻¹, moving the atoms mostly perpendicular to c, with 94% of its kinetic energy on Sr.", "A separate calculation of its harmonic spectrum, by frozen waves, found no imaginary mode at its own wavevectors."]}, "run_times": {"this_property": ["Drawing of randomly displaced supercells: 1 s on 4 vCPUs (AMD EPYC).", "r²SCAN single point, 80 runs: from 6 s (24 atoms, 12 k-points) to 29 s (40 atoms, 12 k-points) on 4 vCPUs (AMD EPYC), summing to 25 min.", "r²SCAN single point, 14 runs: from 10 s (40 atoms, 15 k-points) to 18 s (40 atoms, 3×3×3 k-mesh) on 16 vCPUs (AMD EPYC), summing to 2.9 min.", "r²SCAN DFPT permittivity and Born charges with their ground state (8 atoms, 192 k-points, further k-points of its own for the field's response): 19 s on 16 vCPUs (AMD EPYC).", "phono3py and FourPhonon, phonon Boltzmann transport with three-phonon scattering and randomly sampled four-phonon processes, after a fit of force constants to given forces (8 atoms, 1,183 three-phonon q-points): 1.8 min on 16 vCPUs (AMD EPYC).", "Together these used 3.0 vCPU-hours."]}}